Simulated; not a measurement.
{"formula": "Y3AlC3", "space_group": "Pmma", "property": "Seebeck coefficient against doping and temperature", "of": {"carriers": "electrons"}, "method": {"name": "Boltzmann equation at a constant relaxation time, on HSE06's bands with spin–orbit coupling, as our own script fitted them to its levels and r²SCAN's", "program": "The DFT code and BoltzTraP2 26.3.1", "known_error": "In our tests on five undoped semimetals at 300 K, it had the wrong sign in two, and missed the measured coefficients by 8 to 79 μV/K, while it gave another, Fe₂VAl, a false gap of about 1 eV. In later tests with the DFT code on ScAs and WSi₂, whose bands overlap by over 1 eV, it had the right signs, and missed their small coefficients by up to 7 μV/K. Our only test on a doped crystal whose bands overlap by over 0.1 eV in r²SCAN was Cu₃SbSe₄, which is really a semiconductor, and there it missed measured coefficients by up to 370 μV/K. Our checks add no k-points between the lines that a note describes, so a value can occasionally be off by several times what they show, above all where many bands cross near an edge, as in a supercell."}, "notes": ["Each mass is that of one parabolic band with as many electrons and the same conductivity or Seebeck coefficient. Those are of the electrons alone, and count the undoped crystal's own among them.", "The values without an axis are for grains of all orientations side by side.", "While one sign of carrier conducts, the coefficient depends on how the relaxation time changes with energy, and not on its length. The second set of values has scattering in proportion to the density of states, which in doped crystals missed measurements by more, nearly always falling short, and sometimes had the wrong sign. Among undoped semimetals it had the measured sign in CoSi, NbP, NbAs, TaAs and ScAs, but on r²SCAN's bands not in Fe₂VAl.", "Doping only moves the Fermi level in the static crystal's bands, which is crude at 10²¹ per cm³. Phonon drag and polarons are left out, and whether the crystal can be so doped or so heated isn't calculated."], "caution": "Some of these results are doubtful; see the notes after them.", "values": {"net_doping_per_cm3": [1e+18, 1e+19, 1e+20, 1e+21], "seebeck_coefficient_microvolt_per_K": {"300 K": [0, 0, 0, 0], "600 K": [-1, -1, -1, 1], "900 K": [-3, -3, -2, 1]}, "seebeck_coefficient_with_scattering_by_density_of_states_microvolt_per_K": {"300 K": [3, 3, 3, -3], "600 K": [-3, -3, -2, -1], "900 K": [-6, -6, -5, 0]}, "seebeck_coefficient_by_axis_microvolt_per_K": {"a": {"300 K": [4, 4, 4, 1], "600 K": [1, 1, 1, -1], "900 K": [-5, -4, -4, -3]}, "b": {"300 K": [-6, -6, -6, -4], "600 K": [-7, -7, -7, -3], "900 K": [-5, -5, -5, -1]}, "c": {"300 K": [6, 6, 7, 10], "600 K": [8, 8, 9, 17], "900 K": [7, 7, 8, 18]}}, "conductivity_over_relaxation_time_1e18_per_ohm_m_s": {"300 K": [250, 250, 250, 250], "600 K": [250, 250, 250, 250], "900 K": [250, 250, 250, 250]}, "conductivity_over_relaxation_time_by_axis_1e18_per_ohm_m_s": {"a": {"300 K": [300, 300, 300, 290], "600 K": [300, 300, 300, 290], "900 K": [290, 290, 290, 300]}, "b": {"300 K": [330, 330, 330, 340], "600 K": [320, 320, 330, 340], "900 K": [320, 320, 320, 330]}, "c": {"300 K": [130, 130, 130, 120], "600 K": [130, 130, 130, 120], "900 K": [120, 120, 120, 120]}}, "undoped_seebeck_coefficient_microvolt_per_K": {"300 K": 0, "600 K": -1, "900 K": -3}, "undoped_seebeck_coefficient_with_scattering_by_density_of_states_microvolt_per_K": {"300 K": 3, "600 K": -3, "900 K": -6}, "undoped_seebeck_coefficient_by_axis_microvolt_per_K": {"a": {"300 K": 4, "600 K": 1, "900 K": -5}, "b": {"300 K": -6, "600 K": -7, "900 K": -5}, "c": {"300 K": 6, "600 K": 8, "900 K": 7}}, "undoped_conductivity_over_relaxation_time_1e18_per_ohm_m_s": {"300 K": 250, "600 K": 250, "900 K": 250}, "undoped_conductivity_over_relaxation_time_by_axis_1e18_per_ohm_m_s": {"a": {"300 K": 300, "600 K": 300, "900 K": 290}, "b": {"300 K": 330, "600 K": 320, "900 K": 320}, "c": {"300 K": 130, "600 K": 130, "900 K": 120}}, "undoped_carriers_of_each_sign_per_cm3": {"300 K": 3.2e+21, "600 K": 3.2e+21, "900 K": 3.3e+21}, "fermi_level_above_the_conduction_band_bottom_eV": {"300 K": [0.94, 0.94, 0.94, 1.01], "600 K": [0.94, 0.94, 0.94, 1.01], "900 K": [0.94, 0.94, 0.95, 1.01]}, "conductivity_mass_in_electron_masses": {"300 K": [0.67, 0.67, 0.68, 0.72], "600 K": [0.68, 0.68, 0.68, 0.72], "900 K": [0.69, 0.69, 0.7, 0.73]}, "seebeck_mass_in_electron_masses": {"300 K": [0.38, 0.38, 0.38, 0.49], "600 K": [0.46, 0.46, 0.46, 0.47], "900 K": [0.48, 0.48, 0.48, 0.45]}, "highest_power_factor_over_relaxation_time_1e10_W_per_m_K2_s": {"600 K": null, "900 K": null}, "doping_at_that_power_factor_per_cm3": {"600 K": null, "900 K": null}, "seebeck_coefficient_at_that_power_factor_microvolt_per_K": {"600 K": null, "900 K": null}, "overlap_of_these_bands_eV": 1.81}, "structure": {"cell": {"a": 7.03, "b": 3.566, "c": 9.96}, "sites": [["Y", "2e", 0.25, 0, 0.0426], ["Y", "4j", 0.0089, 0.5, 0.3013], ["Al", "2e", 0.25, 0, 0.4934], ["C", "2e", 0.25, 0, 0.2915], ["C", "4j", 0.0087, 0.5, 0.9343]], "relaxed_in": "r²SCAN+rVV10", "starting_structure": "a calculated one from the Materials Project"}, "ground_state": {"method": "r²SCAN+rVV10", "program": "dft", "energy_above_hull_meV_per_atom": 0, "magnetic_order": "none"}, "notes_on_the_results": {"notes": ["The bands are r²SCAN's, corrected by a fit to HSE06's own levels at 55 k-points. Near the edges the fit misses a point that is left out of it by about 14 meV, on average.", "The bands have an overlap of 1.81 eV. A narrow gap or an overlap can change much with the method, and these results with it. HSE06 was made self-consistent on a thin k-mesh, which can widen a narrow gap by about 0.05 eV.", "Within 0.3 eV of their bottom, the conduction bands have minima at the zone-boundary point k = (0, 0.5, 0) (one valley) and at the zone-boundary point k = (0, 0.5, 0) (one valley, 0.05 eV higher). Here k is in the reciprocal axes of the conventional cell. Valleys with a barrier of under 15 meV between them count as one. Where two bands cross, the interpolation can make the crossing look like a valley.", "The sums count the calculated bands' states within 1.2 eV of the band edges, with BoltzTraP2's limit on the Fermi function's argument (fd._FD_XMAX) set to 60. For the second set, our script finds the mean squared velocity at each energy in bins of 0.005 meV, on up to eight randomly shifted k-meshes.", "BoltzTraP2 interpolated the bands from 1,353 k-points that symmetry leaves distinct, and misses further points in and around the overlap by about 7 meV. The crystal's lattice planes lie up to 10.0 Å apart, so each k-point near a band edge was put on a line of 12 across the zone, at right angles to those planes. As a check, the sums were repeated with lines of half as many, and with a Fourier series that is smoother from one line to the next, and on a coarser mesh of the interpolated bands, each time with other random shifts. That changes the given tables of Seebeck coefficients and conductivities by 1% or less, with a coefficient's size taken as at least 86 μV/K and at most 500. Any that it changes by over 5%, or doesn't give, is null, as is an axis's coefficient wherever its conductivity is. So is any mass or power factor that rests on one, or itself changes by over 10%, or whose best doping isn't settled.", "If the real crystal has a gap, even HSE06 may leave it too narrow or closed, since the structure was relaxed without one, which can move the bonds that set it.", "The undoped crystal's own electrons and holes change the coefficient by 10 μV/K or more up to 10²¹ per cm³ at 300 K, up to 10²¹ at 600 K and up to 10²¹ at 900 K, and the second set's often at heavier doping and lower temperature too. Those values, of which some even have their sign reversed, hang on the overlap, and on giving electrons and holes the same relaxation time.", "The undoped values hang on the overlap, and the coefficient above all on the assumption that electrons and holes have the same relaxation time.", "The highest power factor is sought among the dopings of 10¹⁷ to 10²¹ per cm³ that give the coefficient the carriers' own sign, and leave the Fermi level within 0.5 eV of the overlap. At 300 K there is no such doping."]}, "run_times": {"this_property": ["r²SCAN single point (14 atoms, 40 k-points): 5 s on 4 vCPUs (AMD EPYC 9R45).", "r²SCAN single point (14 atoms, 352 k-points): 11 s on 16 vCPUs (AMD EPYC).", "r²SCAN single point with band energies (14 atoms, 192 k-points, bands at 186 k-points): 11 s on 16 vCPUs (AMD EPYC).", "r²SCAN+SOC single point with band energies, 10 runs (14 atoms, 192 k-points): from 14 s (bands at 40 k-points) to 47 s (bands at 125 k-points) on 16 vCPUs (AMD EPYC), summing to 5.5 min.", "Gaussian-process model of a hybrid's correction to the bands, 4 runs: 1 s each on 4 vCPUs (Intel Xeon), summing to 4 s.", "HSE06+SOC single point with band energies, 3 runs (14 atoms, 20 k-points, light settings): from 79 s to 96 s (both of those: bands at 14 k-points) on 16 vCPUs (AMD EPYC), summing to 4.5 min.", "r²SCAN+SOC single point with band energies, 5 runs (14 atoms, 192 k-points): from 41 s (bands at 123 k-points) to 4.8 min (bands at 122 k-points) on 16 vCPUs (Intel Xeon), summing to 12 min.", "BoltzTraP2, band interpolation and Boltzmann transport, 4 runs (14 atoms, 14 bands): from 39 s to 1.8 min (both of those: 1,353 irreducible k-points) on 4 vCPUs, summing to 4.6 min.", "BoltzTraP2, band interpolation and search for valleys (14 atoms, 14 bands, 746 irreducible k-points): 21 s on 4 vCPUs (Intel Xeon).", "Together these used 6.4 vCPU-hours."]}}